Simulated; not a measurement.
{"material": "Al0.75Sc0.25N with O on 6.25% of the anion sites and compensating vacancies on 2.08% of the cation sites, as a (0001) film at -2% biaxial strain", "wanted": "its permittivity, stiffness and piezoelectric constants", "series": ["Al0.75Sc0.25N with 3 O on anion sites and 1 cation vacancy, in a cell of 48 formula units, as a film: the strain changes"], "method": "Plane-wave PAW DFT in our DFT code, at 0 K, in a neutral periodic cell of 48 formula units, Al35Sc12N45O3, with a smooth cutoff centred at 570 eV (510 in HSE06). Structures were searched with the learned potential PET-MAD, and relaxed on the forces of r²SCAN+rVV10. The cations are in one fixed quasi-random arrangement. Vacancies and guest anions are on the lowest sites that a search of the stress-free phase found. The film is a bulk cell with no surfaces, whose plane is held at this strain from the same composition's stress-free wurtzite phase (positive is tensile). Its height is free. Values in r²SCAN, PBEsol and LDA are each relaxed again in that functional, on its own lattice. Gaps are between the last filled and the first empty level on four k-points that include Γ, after a search for lower electronic states, and HSE06's are on the r²SCAN+rVV10 structures. Optical permittivities and Born charges are by perturbation theory, on k-points that our DFT code refines. The ions' harmonic response, the stiffness and the Berry phases are by finite differences on the k-point (¼, ¼, ¼).", "definitions": "Permittivities are relative and at fixed strain, stiffnesses are at fixed field, and piezoelectric constants are the proper ones. All are those of one domain, with no part from moving walls, hopping defects or a change of phase. Axis 3 is c, from a cation to the anion that it bonds along c, and the tensors are averaged about it. d33f = e33/C33 and e31f = e31 − e33·C13/C33 are a clamped film's, kt² = e33²/(e33² + ε₀·ε33·C33), and the sound speed is the longitudinal one at open circuit. Stiffnesses are the slopes of the stress in the strained state, and C13 is that of σ3. The effective polar frequency is that at which one vibration with all the Born charges' strength would give the ions' part of the permittivity. The shifts are means along axis 3, for a field or a strain along it, and linearity is tested only there. Coordinations are Hoppe's effective ones.", "known_errors": ["Mean errors of r²SCAN+rVV10 against measurements at room temperature, with marks that were set beforehand: undoped wurtzites' stiffness, 5% on 15 values (mark 10%); undoped wurtzites' piezoelectric constants, 17% on 6 values (mark 20%); undoped wurtzites' static permittivity, 8% on 5 values (mark 15%); AlScN's stiffness, 5% on 14 values (mark 10%) and 8% on 6 changes with doping (mark 50%); AlScN's piezoelectric constants e, 10% on 11 values (mark 20%) and 22% on 2 changes with doping (mark 50%); AlScN's piezoelectric constants d, 13% on 7 values (mark 30%); d33 in wurtzite alloys other than AlScN, 57% on 4 values (mark 30%), which misses; their gain in d33, 37% on 6 changes with doping (mark 50%); AlN alloys' coupling, 36% on 7 values (mark 30%) and 65% on 2 changes with doping (mark 50%), which misses; AlN alloys' sound speed, 6% on 5 values (mark 7%) and 20% on 3 changes with doping (mark 50%); AlN alloys' static permittivity, 19% on 8 values (mark 20%); wurtzites' optical permittivity, 12% on 11 values (mark 10%) and 37% on 5 changes with doping (mark 50%), which misses.", "For AlN and its alloys alone, the sizes were off by these amounts: static permittivity −35 to +15% (9 values); constants e −13 to +24% (14 values); constants d −22 to +28% (9 values); coupling −4 to +94% (7 values); stiffness −16 to +14% (19 values); optical permittivity −6 to −3% (3 values).", "Most alloys' measured values are films' or resonators', and laboratories differ by up to about half, so that error may not all be the method's. Strained films, GaN's piezoelectric constants and hosts other than AlN, GaN and ZnO weren't checked against measurements.", "Against denser k-meshes, in three alloys, the semilocal permittivities, stiffnesses and e33 moved by 0.2% at most, and the shears' e by under 2%.", "In 8 polar cells VASP, along our DFT code's patterns of shifts, differed on average by 12.6% in the ions' part of ε33, 1.2% in e33 and 0.3% in C33.", "In 12 nitride alloys, the standard deviation between two or three quasi-random arrangements was 0 to 8% in e33, 1 to 12% in d33f and 0 to 5% in ε33."], "phases": {"wurtzite": {"static_permittivity_33": {"r²SCAN+rVV10": 10.82, "r²SCAN": 10.85, "PBEsol": 11.52, "LDA": 11.28}, "static_permittivity_11": {"r²SCAN+rVV10": 8.65, "r²SCAN": 8.67, "PBEsol": 9.18, "LDA": 9.01}, "optical_permittivity_33": {"r²SCAN+rVV10": 4.8, "r²SCAN": 4.78, "PBEsol": 5.23, "LDA": 5.17}, "optical_permittivity_11": {"r²SCAN+rVV10": 4.64, "r²SCAN": 4.62, "PBEsol": 5.04, "LDA": 4.99}, "e33_C_per_m2": {"r²SCAN+rVV10": 1.57, "r²SCAN": 1.51, "PBEsol": 1.63, "LDA": 1.72}, "e31_C_per_m2": {"r²SCAN+rVV10": -0.75, "r²SCAN": -0.73, "PBEsol": -0.76, "LDA": -0.79}, "e15_C_per_m2": {"r²SCAN+rVV10": -0.41, "r²SCAN": -0.39, "PBEsol": -0.41, "LDA": -0.43}, "d33f_pm_per_V": {"r²SCAN+rVV10": 5.23, "r²SCAN": 5.01, "PBEsol": 5.92, "LDA": 6.04}, "e31f_C_per_m2": {"r²SCAN+rVV10": -1.41, "r²SCAN": -1.35, "PBEsol": -1.49, "LDA": -1.58}, "thickness_coupling_kt2_percent": {"r²SCAN+rVV10": 7.9, "r²SCAN": 7.3, "PBEsol": 8.7, "LDA": 9.4}, "C33_GPa": {"r²SCAN+rVV10": 300, "r²SCAN": 301, "PBEsol": 276, "LDA": 286}, "C11_GPa": {"r²SCAN+rVV10": 338, "r²SCAN": 338, "PBEsol": 316, "LDA": 330}, "C12_GPa": {"r²SCAN+rVV10": 164, "r²SCAN": 161, "PBEsol": 158, "LDA": 167}, "C13_GPa": {"r²SCAN+rVV10": 126, "r²SCAN": 123, "PBEsol": 123, "LDA": 131}, "C44_GPa": {"r²SCAN+rVV10": 88, "r²SCAN": 88, "PBEsol": 81, "LDA": 84}, "sound_speed_along_c_km_per_s": {"r²SCAN+rVV10": 9.78, "r²SCAN": 9.78, "PBEsol": 9.44, "LDA": 9.53}, "gap_eV": {"r²SCAN+rVV10": 3.77, "r²SCAN": 3.78, "PBEsol": 3.33, "LDA": 3.33, "HSE06": 4.66}, "lattice_constants_A": {"r²SCAN+rVV10": [3.157, 5.092], "r²SCAN": [3.16, 5.101], "PBEsol": [3.163, 5.092], "LDA": [3.139, 5.047]}, "what_explains_them_in_r²SCAN+rVV10": {"c_over_a": 1.613, "mean_u": 0.385, "least_and_most_buckling_of_a_column_A": [0.1, 0.69], "volume_per_cation_site_A3": 21.97, "density_g_per_cm3": 3.404, "by_element": {"Al": {"coordination": 4.0, "bond_A": 1.88, "bader_charge_e": 2.5, "born_charge_11_33_e": [2.6, 2.69], "shift_against_N_pm_per_MV_per_cm": 0.22, "shift_against_N_pm_per_percent_of_strain": 0.75}, "Sc": {"coordination": 4.0, "bond_A": 2.055, "bader_charge_e": 1.89, "born_charge_11_33_e": [3.04, 3.21], "shift_against_N_pm_per_MV_per_cm": 0.38, "shift_against_N_pm_per_percent_of_strain": 1.93}, "N": {"coordination": 3.8, "bond_A": 1.91, "bader_charge_e": -2.34, "born_charge_11_33_e": [-2.69, -2.76]}, "O": {"coordination": 2.8, "bond_A": 1.865, "bader_charge_e": -1.59, "born_charge_11_33_e": [-2.03, -2.8], "shift_against_N_pm_per_MV_per_cm": 0.09, "shift_against_N_pm_per_percent_of_strain": -0.05}}, "mean_stress_in_the_plane_GPa": -7.4, "vacancies'_and_guest_anions'_sites": [{"what": "cation vacancy", "bonded_sites": ["N", "O", "O", "O"]}, {"what": "O", "bonded_sites": ["Al", "Al", "Al", "vacancy"], "nearest_vacancy_A": 1.9}, {"what": "O", "bonded_sites": ["Al", "Sc", "Sc", "vacancy"], "nearest_vacancy_A": 1.9}, {"what": "O", "bonded_sites": ["Al", "Sc", "Sc", "vacancy"], "nearest_vacancy_A": 1.9}], "effective_polar_frequency_11_33_per_cm": [644, 546], "ions'_part_of_the_permittivity_33": {"linear": 6.02, "between fields of ±1 MV/cm": 6.01}, "with_the_ions_clamped": {"e33_C_per_m2": -0.6, "C33_GPa": 419}, "ions'_part_of_e33_C_per_m2": {"linear": 2.16, "between strains of ±0.5%": 2.17}}}}, "changes": {"from": "Al0.75Sc0.25N with O on 6.25% of the anion sites and compensating vacancies on 2.08% of the cation sites, as a (0001) film at 0% biaxial strain", "the wurtzite phase's static permittivity along c": {"r²SCAN+rVV10": -0.7, "r²SCAN": -0.69, "PBEsol": -0.81, "LDA": -0.8, "methods_agree_on_the_sign": "yes"}, "the wurtzite phase's e33, in C/m²": {"r²SCAN+rVV10": -0.48, "r²SCAN": -0.47, "PBEsol": -0.52, "LDA": -0.54, "methods_agree_on_the_sign": "yes"}, "the wurtzite phase's d33 with its plane clamped, in pm/V": {"r²SCAN+rVV10": -2.95, "r²SCAN": -2.81, "PBEsol": -3.54, "LDA": -3.62, "methods_agree_on_the_sign": "yes"}, "the wurtzite phase's thickness coupling kt², in %": {"r²SCAN+rVV10": -6.2, "r²SCAN": -5.8, "PBEsol": -7.0, "LDA": -7.5, "methods_agree_on_the_sign": "yes"}, "the wurtzite phase's C33, in GPa": {"r²SCAN+rVV10": 49, "r²SCAN": 48, "PBEsol": 49, "LDA": 52, "methods_agree_on_the_sign": "yes"}}, "r²SCAN+rVV10_structure_of_the_wurtzite_phase": {"cell_A": [[9.471, 0.0, 0.0], [0.0, 10.936, 0.0], [0.0, 0.0, 10.184]], "fractional_positions": {"Al": "0.9993 0.0013 0.0000; 0.1558 0.2514 0.0014; 0.9983 0.1636 0.2503; 0.1636 0.4144 0.2535; 0.9931 0.0001 0.5017; 0.1510 0.2506 0.5015; 0.9920 0.1665 0.7520; 0.1536 0.4135 0.7479; 0.9971 0.4978 0.9968; 0.0037 0.6686 0.2510; 0.1579 0.9187 0.2555; 0.9925 0.4982 0.5054; 0.1545 0.7525 0.5054; 0.9916 0.6643 0.7476; 0.1586 0.9180 0.7480; 0.3286 0.1750 0.2613; 0.5055 0.4110 0.2669; 0.5086 0.2460 0.5005; 0.5067 0.7520 0.9929; 0.5059 0.9205 0.2557; 0.5122 0.7517 0.5073; 0.5061 0.9152 0.7463; 0.8333 0.2491 0.9994; 0.6691 0.1618 0.2583; 0.6745 0.9971 0.5027; 0.8327 0.2488 0.5045; 0.6726 0.1644 0.7482; 0.8354 0.4159 0.7532; 0.6708 0.5046 0.9976; 0.8407 0.7487 0.9982; 0.8383 0.9178 0.2533; 0.6766 0.5015 0.5083; 0.8346 0.7492 0.5014; 0.6780 0.6709 0.7525; 0.8390 0.9149 0.7477", "Sc": "0.1673 0.7454 0.9925; 0.3322 0.0033 0.0076; 0.4993 0.2659 0.0073; 0.3324 0.9950 0.4850; 0.3262 0.1642 0.7394; 0.5029 0.4175 0.7390; 0.3346 0.6714 0.2575; 0.3264 0.4911 0.4792; 0.3332 0.6683 0.7311; 0.6747 0.9990 0.9969; 0.8379 0.4134 0.2473; 0.6677 0.6696 0.2429", "N": "0.0000 0.0020 0.1882; 0.1616 0.2508 0.1890; 0.9936 0.1623 0.4381; 0.1365 0.4068 0.4365; 0.9974 0.0044 0.6884; 0.1442 0.2536 0.6862; 0.9953 0.1657 0.9404; 0.0159 0.5080 0.1799; 0.1584 0.7587 0.1941; 0.9971 0.6620 0.4403; 0.1453 0.9111 0.4391; 0.9955 0.5007 0.6921; 0.1456 0.7558 0.6925; 0.9897 0.6550 0.9315; 0.1577 0.9237 0.9335; 0.3313 0.0044 0.2219; 0.5015 0.2460 0.2112; 0.3279 0.1845 0.4495; 0.5237 0.4095 0.4546; 0.3324 0.9818 0.6908; 0.5125 0.2387 0.6845; 0.3216 0.1810 0.9431; 0.3362 0.4885 0.2517; 0.4989 0.7671 0.1758; 0.3334 0.6846 0.4680; 0.5199 0.9096 0.4394; 0.3142 0.4882 0.6879; 0.5219 0.7539 0.6902; 0.5010 0.9113 0.9302; 0.6704 0.9994 0.2015; 0.8320 0.2356 0.1858; 0.6719 0.1612 0.4447; 0.8321 0.4138 0.4508; 0.6733 0.9990 0.6928; 0.8321 0.2513 0.6920; 0.6718 0.1754 0.9328; 0.8325 0.4151 0.9448; 0.6544 0.4912 0.1806; 0.8484 0.7567 0.1847; 0.6705 0.6638 0.4470; 0.8350 0.9132 0.4412; 0.6840 0.5100 0.6931; 0.8362 0.7527 0.6879; 0.6727 0.6690 0.9435; 0.8499 0.9081 0.9332", "O": "0.1359 0.4031 0.9289; 0.5204 0.4308 0.9331; 0.3514 0.6796 0.9316"}}, "run_times": ["one phase's search with PET-MAD, and its r²SCAN+rVV10 relaxations in our DFT code, 2 runs (95 atoms): 926 to 4,198 s each on 4 vCPUs (AMD EPYC).", "one phase's r²SCAN+rVV10 relaxations in our DFT code as a clamped film, with starts and steps from PET-MAD (95 atoms): 191 s on 8 vCPUs (Intel Xeon).", "r²SCAN+rVV10 relaxations and responses to fields and strains, for 1 phase, in our DFT code (95 atoms): 830 s on 16 vCPUs (AMD EPYC).", "the phases relaxed again in r²SCAN, in our DFT code, with steps from PET-MAD (95 atoms): 90 s on 8 vCPUs (Intel Xeon).", "r²SCAN relaxations and responses to fields and strains, for 1 phase, in our DFT code (95 atoms): 620 s on 16 vCPUs (Intel Xeon).", "the phases relaxed again in PBEsol, in our DFT code, with steps from PET-MAD (95 atoms): 81 s on 8 vCPUs (Intel Xeon).", "PBEsol relaxations and responses to fields and strains, for 1 phase, in our DFT code (95 atoms): 536 s on 16 vCPUs (Intel Xeon).", "the phases relaxed again in LDA, in our DFT code, with steps from PET-MAD (95 atoms): 202 s on 8 vCPUs (Intel Xeon).", "LDA relaxations and responses to fields and strains, for 1 phase, in our DFT code (95 atoms): 603 s on 16 vCPUs (Intel Xeon).", "HSE06 single points in our DFT code, with a search for lower electronic states (95 atoms): 155 s on 16 vCPUs (Intel Xeon)."]}